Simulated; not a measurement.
{"fragment": "CH2C(O)CHCO", "formula": "C4H3O2", "face": "Cu(111)", "about": "Part of a network of reactions for the thermal atomic layer deposition of Cu on itself. The slab was cut from the crystal at rev-vdW-DF2's lattice (a = 3.608 Å), and is 6.2 Å thick, with its lowest 50% of atoms held. In rev-vdW-DF2's tests of this slab with Cl, CO and an adatom, a finer k-mesh than the energies' moved an energy of adsorption by up to 0.02 eV (1.4%), a wider cell (where the site was the same) by 0.03 eV (2.2%), and more held layers by 0.04 eV (3.0%), where the percentages are of those energies' mean size.", "method": "Plane-wave PAW DFT. rev-vdW-DF2 made the structures and vibrations, from starts that learned potentials proposed, and r²SCAN+rVV10, optB88-vdW and RPBE are single points on those structures. optB88-vdW is close kin to rev-vdW-DF2, so their agreement shows little, and RPBE has no dispersion, so it binds large fragments too weakly. A star marks what is adsorbed. Each fragment is alone in its cell on a clean face, where a film that grows is crowded and rough. Energies are electronic, with no zero-point energy unless they say so. The slab is Cu64, with its lowest 32 atoms held, in a cell of 0.90 nm² by 22.5 Å, with a dipole correction. Its k-mesh is 2×2 shifted for structures and 4×4 shifted for energies, which are extrapolated from a Gaussian smearing of 0.2 eV. Each energy had a search for lower electronic states. rev-vdW-DF2's also tested for a magnet, and the other methods have spin only where it found one. Free molecules and solids were relaxed in rev-vdW-DF2 too, in cells and meshes of their own, and each method has one cutoff for them and the slab. Atoms count as bonded within 1.22 times the sum of their covalent radii plus 0.1 Å, and hollows of different stacking aren't told apart. Wavenumbers are with the slab held still, so by the reduced mass the stretch of a bond to one of its atoms is too low, by up to about half where that atom is much the lighter.", "search": "The learned potential PET-MAD relaxed 112 starts, which were made by docking it at random sites. It then tried 96 changes to the lowest. Another learned potential relaxed 144 more starts. DFT relaxed 5 of the proposed structures.", "known_errors": ["Against 9 binding energies of H, O and small molecules on Ru, Rh and Ir, derived from measurements, the mean absolute error was 0.33 eV (29% of the mean size) in rev-vdW-DF2, 0.49 (43%) in r²SCAN+rVV10, 0.33 (29%) in optB88-vdW and 0.29 (25%) in RPBE. In rev-vdW-DF2, all of them were too strong. RPBE's error is mostly that of NH₃ and two alkanes, which it binds too weakly or not at all. In rev-vdW-DF2, 7 differences between them of over 0.2 eV (0.61 on average) were 25% off, and 100% had the right sign. So rev-vdW-DF2 missed our pass mark (0.2 eV and 25%, with differences under 50% off and 85% right in sign). Trends between faces are barely tested. No measured case had a halogen, a precursor or a large ligand, or was on Mo or a compound.", "A random 75 early fragments were searched again, about three times as hard and from another seed. In rev-vdW-DF2 that found a state over 0.1 eV lower (3% of a mean formation energy) in 6 of them, by at most 0.8 eV. The larger ones among them had had about 50 to 65 starts on PET-MAD, where later ones have 112."], "first_starts_that_became_something_else_on_PET-MAD": {"cyclo[C(O)CH2C(O)CH]*": 1, "OCCH2CHCO*": 1}, "formation_energy_eV": {"reaction": "4 CH4(g) + 2 H2O(g) → CH2C(O)CHCO* + 8.5 H2(g)", "rev-vdW-DF2": 6.36, "r²SCAN+rVV10": 6.77, "optB88-vdW": 6.16, "RPBE": 7.99, "range": "1.83 eV, 27% of their mean size (0.61 eV without RPBE)", "signs": "agree"}, "in_rev-vdW-DF2": {"bonded": "C to 1 Cu; O to 1 Cu", "bonds_to_the_slab_Å": {"C1–Cu(s)": [2.11], "O5–Cu(s)": [2.04]}, "own_bonds_Å": {"C1–H2": 1.09, "C1–H3": 1.09, "C1–C4": 1.42, "C4–O5": 1.28, "C4–C6": 1.49, "C6–H7": 1.09, "C6–C8": 1.34, "C8–O9": 1.16}, "bader_charge_e": -0.44, "bader_charges_e": {"C1": -0.17, "H2": 0.03, "H3": 0.04, "C4": 0.79, "O5": -1.14, "C6": 0.04, "H7": 0.11, "C8": 0.93, "O9": -1.06}, "work_function_eV": {"clean": 5.02, "with_it": 4.48}, "d_band_centre_of_the_bonded_atoms_when_clean_eV": -2.44, "largest_move_of_a_slab_atom_Å": 0.14, "wavenumbers_cm-1": "38 50 71 87 126 134 242 295 367 423 460 576 634 645 711 823 864 995 1064 1174 1290 1377 1434 2127 3017 3058 3100", "poses_and_their_eV_above_it_on_the_structures_mesh": [["C to 1 Cu; O to 1 Cu", 0.0], ["C to 1 Cu; O to 2 Cu", 0.02], ["C to 1 Cu (×3); O to 1 Cu (×2); C to 2 Cu", 0.09], ["C to 1 Cu (×2); O to 1 Cu (×2); C to 2 Cu", 0.11], ["C to 1 Cu (×4); O to 2 Cu", 0.23]], "structure_Å": "C1 0.00 0.00 2.20; H2 0.90 0.47 2.61; H3 -0.10 -1.07 2.42; C4 -1.22 0.73 2.25; O5 -2.38 0.21 2.10; C6 -1.14 2.21 2.45; H7 -0.18 2.70 2.65; C8 -2.23 2.85 2.89; O9 -3.17 3.41 3.27; Cu(s) 0.03 0.20 0.10; Cu(s) -2.70 0.21 0.08"}, "run_times": ["a search for a fragment's poses with the learned potential PET-MAD (73 atoms): 589 s on 16 vCPUs (Intel Xeon).", "relaxations with a learned potential, and not DFT (73 atoms): 19 s on one shared H100.", "rev-vdW-DF2 relaxation of a slab, 6 runs (64 to 73 atoms): 33 to 506 s each on 16 vCPUs (AMD EPYC, Intel Xeon).", "rev-vdW-DF2 single point on a slab, with a search for lower electronic states, 4 runs (64 to 73 atoms): 61 to 956 s each on 16 vCPUs (AMD EPYC, Intel Xeon).", "r²SCAN+rVV10 single point on a slab, with a search for lower electronic states, 2 runs (64 to 73 atoms): 156 to 228 s each on 16 vCPUs (AMD EPYC, Intel Xeon).", "optB88-vdW single point on a slab, with a search for lower electronic states, 2 runs (64 to 73 atoms): 51 to 276 s each on 16 vCPUs (AMD EPYC, Intel Xeon).", "RPBE single point on a slab, with a search for lower electronic states, 2 runs (64 to 73 atoms): 42 to 162 s each on 16 vCPUs (AMD EPYC, Intel Xeon).", "rev-vdW-DF2 force constants of an adsorbate by finite differences in the DFT code, 2 runs (73 atoms): 708 to 1,250 s each on 16 vCPUs (Intel Xeon)."]}